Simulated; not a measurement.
{"series": "AlN with 3n Zn on cation sites and n W on cation sites, in a cell of 48 formula units, stress-free", "what_changes": "the number n", "about": "These values are gathered from the members' own records, and the series may have further members that aren't given here. A pair of members is compared in the methods that have both. The methods disagree on it if two put it in opposite orders, each by more than any stated margin, and it's otherwise too close to tell if one is within that margin. Signs are counted likewise. A percentage is null where the mean size is within the margin. Agreement between methods doesn't show that they're right.", "quantities": [{"quantity": "the rock salt phase's energy over the wurtzite phase's, in meV per formula unit", "methods_and_checks": ["DFT, from structures that the learned potential PET-MAD proposed. Each semilocal functional has its own relaxations, and any other method is a single point on those of r²SCAN+rVV10. Rock salt's cations are always quasi-random. The nearest checks against measurements follow, for r²SCAN+rVV10. The dopant's share past which rock salt is lower than wurtzite, against where it first appears in films: 33% off on 4 values (mark 25%). This missed our marks. It's 49% against 35 to 40% in AlScN, 37% against 58% in ZnMgO, and 19% against 30% in AlCrN."], "members": [{"member": "n = 0 (Al48N48)", "r²SCAN+rVV10": 300.9, "r²SCAN": 342.2, "PBEsol": 208.7, "LDA": 194.0, "HSE06": 290.4, "RPA@r²SCAN": 313.4}, {"member": "n = 1 (Al44Zn3WN48)", "r²SCAN+rVV10": 308.9, "r²SCAN": 351.8, "PBEsol": 221.9, "LDA": 208.6, "HSE06": 303.7}, {"member": "n = 2 (Al40Zn6W2N48)", "r²SCAN+rVV10": 297.5, "r²SCAN": 341.7, "PBEsol": 217.5, "LDA": 205.4, "HSE06": 296.8}, {"member": "n = 4 (Al32Zn12W4N48)", "r²SCAN+rVV10": 293.2, "r²SCAN": 340.5, "PBEsol": 227.7, "LDA": 216.9, "HSE06": 301.2}], "agreement": {"margin": 2.0, "all methods": {"on_each_member's_sign": {"agree": 4, "disagree": 0}, "on_each_pair's_order": {"agree": 2, "disagree": 4}}, "r²SCAN against r²SCAN+rVV10": {"on_each_member's_sign": {"agree": 4, "disagree": 0}, "on_each_pair's_order": {"agree": 3, "disagree": 0, "too_close_to_tell": 3}, "mean_difference": 43.9, "mean_absolute_difference_as_percent_of_the_mean_size": 14.6, "mean_absolute_difference_in_changes_between_members_as_percent_of_their_mean_size": 38.2}, "PBEsol against r²SCAN+rVV10": {"on_each_member's_sign": {"agree": 4, "disagree": 0}, "on_each_pair's_order": {"agree": 2, "disagree": 4}, "mean_difference": -81.2, "mean_absolute_difference_as_percent_of_the_mean_size": 27.0, "mean_absolute_difference_in_changes_between_members_as_percent_of_their_mean_size": 172.5}, "LDA against r²SCAN+rVV10": {"on_each_member's_sign": {"agree": 4, "disagree": 0}, "on_each_pair's_order": {"agree": 2, "disagree": 4}, "mean_difference": -93.9, "mean_absolute_difference_as_percent_of_the_mean_size": 31.3, "mean_absolute_difference_in_changes_between_members_as_percent_of_their_mean_size": 198.0}, "HSE06 against r²SCAN+rVV10": {"on_each_member's_sign": {"agree": 4, "disagree": 0}, "on_each_pair's_order": {"agree": 3, "disagree": 3}, "mean_difference": -2.1, "mean_absolute_difference_as_percent_of_the_mean_size": 2.0, "mean_absolute_difference_in_changes_between_members_as_percent_of_their_mean_size": 118.8}}}, {"quantity": "the wurtzite phase's gap, in eV", "methods_and_checks": ["DFT, from structures that the learned potential PET-MAD proposed. Each semilocal functional has its own relaxations, and any other method is a single point on those of r²SCAN+rVV10. The gap counts a defect's level. The nearest checks against measurements follow. The HSE06 gap, against AlScN, AlBN, AlYN and ZnMgO films: 12% off on 13 values (mark 10%); the changes are 39% off; 7 of 8 go the right way. This missed our marks."], "members": [{"member": "n = 0 (Al48N48)", "r²SCAN+rVV10": 4.89, "r²SCAN": 4.9, "PBEsol": 4.11, "LDA": 4.42, "HSE06": 5.63, "G₀W₀@r²SCAN": 6.42}, {"member": "n = 1 (Al44Zn3WN48)", "r²SCAN+rVV10": 1.86, "r²SCAN": 1.88, "PBEsol": 1.62, "LDA": 1.58, "HSE06": 2.77}, {"member": "n = 2 (Al40Zn6W2N48)", "r²SCAN+rVV10": 1.13, "r²SCAN": 1.15, "PBEsol": 0.93, "LDA": 0.87, "HSE06": 2.01}, {"member": "n = 4 (Al32Zn12W4N48)", "r²SCAN+rVV10": 0.35, "r²SCAN": 0.39, "PBEsol": 0.21, "LDA": 0.14, "HSE06": 1.09}], "agreement": {"margin": 0.03, "all methods": {"on_each_member's_sign": {"agree": 4, "disagree": 0}, "on_each_pair's_order": {"agree": 6, "disagree": 0}}, "r²SCAN against r²SCAN+rVV10": {"on_each_member's_sign": {"agree": 4, "disagree": 0}, "on_each_pair's_order": {"agree": 6, "disagree": 0}, "mean_difference": 0.0225, "mean_absolute_difference_as_percent_of_the_mean_size": 1.1, "mean_absolute_difference_in_changes_between_members_as_percent_of_their_mean_size": 0.6}, "PBEsol against r²SCAN+rVV10": {"on_each_member's_sign": {"agree": 4, "disagree": 0}, "on_each_pair's_order": {"agree": 6, "disagree": 0}, "mean_difference": -0.34, "mean_absolute_difference_as_percent_of_the_mean_size": 16.5, "mean_absolute_difference_in_changes_between_members_as_percent_of_their_mean_size": 13.7}, "LDA against r²SCAN+rVV10": {"on_each_member's_sign": {"agree": 4, "disagree": 0}, "on_each_pair's_order": {"agree": 6, "disagree": 0}, "mean_difference": -0.305, "mean_absolute_difference_as_percent_of_the_mean_size": 14.8, "mean_absolute_difference_in_changes_between_members_as_percent_of_their_mean_size": 5.6}, "HSE06 against r²SCAN+rVV10": {"on_each_member's_sign": {"agree": 4, "disagree": 0}, "on_each_pair's_order": {"agree": 6, "disagree": 0}, "mean_difference": 0.818, "mean_absolute_difference_as_percent_of_the_mean_size": 39.7, "mean_absolute_difference_in_changes_between_members_as_percent_of_their_mean_size": 4.5}}}, {"quantity": "the barrier to uniform reversal by the layered hexagonal structure, in meV per formula unit", "methods_and_checks": ["DFT, from structures that the learned potential PET-MAD proposed. Each semilocal functional has its own relaxations, and any other method is a single point on those of r²SCAN+rVV10. A barrier is its top over the starting state, so it leaves out the larger climb from any lower structure on the way. Barriers have no measured values. The nearest checks against measurements follow, for r²SCAN+rVV10. The steepest slope of a uniform reversal's energy against its polarisation, in stress-free cells, against alloy films' coercive fields: 4.0 times as large on 9 values (mark 50%). This missed our marks. In clamped AlScN it's 6 times. Films switch by nuclei and moving walls. That slope's relative changes, against those of coercive fields: the changes are 39% off; 12 of 14 go the right way. This met our marks."], "members": [{"member": "n = 0 (Al48N48)", "r²SCAN+rVV10": 226.2, "r²SCAN": 234.8, "PBEsol": 194.5, "LDA": 194.1, "HSE06": 223.6, "RPA@r²SCAN": 243.0}, {"member": "n = 1 (Al44Zn3WN48)", "r²SCAN+rVV10": 207.7, "r²SCAN": 217.2, "PBEsol": 176.5, "LDA": 175.1, "HSE06": 205.8}, {"member": "n = 2 (Al40Zn6W2N48)", "r²SCAN+rVV10": 189.5, "r²SCAN": 199.8, "PBEsol": 158.8, "LDA": 157.2, "HSE06": 188.0}, {"member": "n = 4 (Al32Zn12W4N48)", "note": "Its own record lists a doubt. The search for electronic states lowered the top of the route by the layered hexagonal structure by 0.06 eV a cell in r²SCAN+rVV10, 0.07 eV a cell in r²SCAN and 0.23 eV a cell in HSE06. The lower energy is used, but the atoms weren't relaxed again in that state. In the top of the route by the layered hexagonal structure the DFT code warned of lower_state_not_reached. In r²SCAN+rVV10 the top of the route by the layered hexagonal structure has almost no gap, for which the run's four k-points are few.", "r²SCAN+rVV10": 208.1, "r²SCAN": 219.6, "PBEsol": 177.3, "LDA": 173.9, "HSE06": 216.9}], "agreement": {"margin": 2.0, "all methods": {"on_each_member's_sign": {"agree": 4, "disagree": 0}, "on_each_pair's_order": {"agree": 5, "disagree": 0, "too_close_to_tell": 1}}, "r²SCAN against r²SCAN+rVV10": {"on_each_member's_sign": {"agree": 4, "disagree": 0}, "on_each_pair's_order": {"agree": 5, "disagree": 0, "too_close_to_tell": 1}, "mean_difference": 9.98, "mean_absolute_difference_as_percent_of_the_mean_size": 4.8, "mean_absolute_difference_in_changes_between_members_as_percent_of_their_mean_size": 8.6}, "PBEsol against r²SCAN+rVV10": {"on_each_member's_sign": {"agree": 4, "disagree": 0}, "on_each_pair's_order": {"agree": 5, "disagree": 0, "too_close_to_tell": 1}, "mean_difference": -31.1, "mean_absolute_difference_as_percent_of_the_mean_size": 15.0, "mean_absolute_difference_in_changes_between_members_as_percent_of_their_mean_size": 3.1}, "LDA against r²SCAN+rVV10": {"on_each_member's_sign": {"agree": 4, "disagree": 0}, "on_each_pair's_order": {"agree": 5, "disagree": 0, "too_close_to_tell": 1}, "mean_difference": -32.8, "mean_absolute_difference_as_percent_of_the_mean_size": 15.8, "mean_absolute_difference_in_changes_between_members_as_percent_of_their_mean_size": 6.0}, "HSE06 against r²SCAN+rVV10": {"on_each_member's_sign": {"agree": 4, "disagree": 0}, "on_each_pair's_order": {"agree": 5, "disagree": 0, "too_close_to_tell": 1}, "mean_difference": 0.7, "mean_absolute_difference_as_percent_of_the_mean_size": 1.8, "mean_absolute_difference_in_changes_between_members_as_percent_of_their_mean_size": 31.3}}}, {"quantity": "the barrier on the lowest free path found, in meV per formula unit", "methods_and_checks": ["DFT, from structures that the learned potential PET-MAD proposed. Each semilocal functional has its own relaxations, and any other method is a single point on those of r²SCAN+rVV10. A barrier is its top over the starting state, so it leaves out the larger climb from any lower structure on the way. On a free path the rows of atoms needn't reverse in step, so its barrier depends on the cell's size. The main method is r²SCAN+rVV10. The other methods have only the saddle that is highest in the main one. Barriers have no measured values. The nearest checks against measurements follow, for r²SCAN+rVV10. The steepest slope of a uniform reversal's energy against its polarisation, in stress-free cells, against alloy films' coercive fields: 4.0 times as large on 9 values (mark 50%). This missed our marks. In clamped AlScN it's 6 times. Films switch by nuclei and moving walls. That slope's relative changes, against those of coercive fields: the changes are 39% off; 12 of 14 go the right way. This met our marks."], "members": [{"member": "n = 0 (Al48N48)", "r²SCAN+rVV10": 95.0, "r²SCAN": 91.4, "PBEsol": 92.5, "LDA": 96.0, "HSE06": 92.0}, {"member": "n = 1 (Al44Zn3WN48)", "r²SCAN+rVV10": 77.3, "r²SCAN": 73.5, "PBEsol": 76.3, "LDA": 80.0, "HSE06": 73.3}, {"member": "n = 2 (Al40Zn6W2N48)", "r²SCAN+rVV10": 85.5, "r²SCAN": 81.0, "PBEsol": 83.8, "LDA": 87.7, "HSE06": 80.9}, {"member": "n = 4 (Al32Zn12W4N48)", "r²SCAN+rVV10": 87.9, "r²SCAN": 83.2, "PBEsol": 84.5, "LDA": 89.2, "HSE06": 81.2}], "agreement": {"margin": 2.0, "all methods": {"on_each_member's_sign": {"agree": 4, "disagree": 0}, "on_each_pair's_order": {"agree": 5, "disagree": 0, "too_close_to_tell": 1}}, "r²SCAN against r²SCAN+rVV10": {"on_each_member's_sign": {"agree": 4, "disagree": 0}, "on_each_pair's_order": {"agree": 6, "disagree": 0}, "mean_difference": -4.15, "mean_absolute_difference_as_percent_of_the_mean_size": 4.8, "mean_absolute_difference_in_changes_between_members_as_percent_of_their_mean_size": 7.2}, "PBEsol against r²SCAN+rVV10": {"on_each_member's_sign": {"agree": 4, "disagree": 0}, "on_each_pair's_order": {"agree": 5, "disagree": 0, "too_close_to_tell": 1}, "mean_difference": -2.15, "mean_absolute_difference_as_percent_of_the_mean_size": 2.5, "mean_absolute_difference_in_changes_between_members_as_percent_of_their_mean_size": 14.4}, "LDA against r²SCAN+rVV10": {"on_each_member's_sign": {"agree": 4, "disagree": 0}, "on_each_pair's_order": {"agree": 5, "disagree": 0, "too_close_to_tell": 1}, "mean_difference": 1.8, "mean_absolute_difference_as_percent_of_the_mean_size": 2.1, "mean_absolute_difference_in_changes_between_members_as_percent_of_their_mean_size": 10.8}, "HSE06 against r²SCAN+rVV10": {"on_each_member's_sign": {"agree": 4, "disagree": 0}, "on_each_pair's_order": {"agree": 5, "disagree": 0, "too_close_to_tell": 1}, "mean_difference": -4.57, "mean_absolute_difference_as_percent_of_the_mean_size": 5.3, "mean_absolute_difference_in_changes_between_members_as_percent_of_their_mean_size": 21.1}}}, {"quantity": "the polarisation that reverses by the layered hexagonal structure, in μC/cm²", "methods_and_checks": ["DFT, from structures that the learned potential PET-MAD proposed. Each semilocal functional has its own relaxations, and any other method is a single point on those of r²SCAN+rVV10. The nearest checks against measurements follow, for r²SCAN+rVV10. The polarisation, against the remanent one of AlScN, AlBN, AlYN, AlGdN, GaScN and ZnMgO films: 7% off on 15 values (mark 10%); the changes are 37% off; 6 of 6 go the right way. This met our marks."], "members": [{"member": "n = 0 (Al48N48)", "r²SCAN+rVV10": 135.0, "r²SCAN": 134.7, "PBEsol": 133.8, "LDA": 136.0}, {"member": "n = 1 (Al44Zn3WN48)", "r²SCAN+rVV10": 133.2, "r²SCAN": 133.0, "PBEsol": 132.1, "LDA": 134.2}, {"member": "n = 2 (Al40Zn6W2N48)", "r²SCAN+rVV10": 131.3, "r²SCAN": 131.0, "PBEsol": 130.3, "LDA": 132.4}, {"member": "n = 4 (Al32Zn12W4N48)", "note": "No value, for a reason that its own record gives."}], "agreement": {"margin": 0.3, "all methods": {"on_each_member's_sign": {"agree": 3, "disagree": 0}, "on_each_pair's_order": {"agree": 3, "disagree": 0}}, "r²SCAN against r²SCAN+rVV10": {"on_each_member's_sign": {"agree": 3, "disagree": 0}, "on_each_pair's_order": {"agree": 3, "disagree": 0}, "mean_difference": -0.267, "mean_absolute_difference_as_percent_of_the_mean_size": 0.2, "mean_absolute_difference_in_changes_between_members_as_percent_of_their_mean_size": 2.7}, "PBEsol against r²SCAN+rVV10": {"on_each_member's_sign": {"agree": 3, "disagree": 0}, "on_each_pair's_order": {"agree": 3, "disagree": 0}, "mean_difference": -1.1, "mean_absolute_difference_as_percent_of_the_mean_size": 0.8, "mean_absolute_difference_in_changes_between_members_as_percent_of_their_mean_size": 5.4}, "LDA against r²SCAN+rVV10": {"on_each_member's_sign": {"agree": 3, "disagree": 0}, "on_each_pair's_order": {"agree": 3, "disagree": 0}, "mean_difference": 1.03, "mean_absolute_difference_as_percent_of_the_mean_size": 0.8, "mean_absolute_difference_in_changes_between_members_as_percent_of_their_mean_size": 2.7}}}]}